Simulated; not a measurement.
{"formula": "YScCr2O8", "space_group": "F222", "property": "relaxed structure and formation energy", "method": {"name": "r²SCAN+U (U = 1 eV on Cr)", "program": "dft", "known_error": "On oxides and halides with a U in our tests, it missed measured formation enthalpies by 0.03 eV per atom and volumes by 1% on average. Its competing phases and elements may have used any of our builds. Put on one zero, their energies agreed within 0.13 meV per atom in nine of ten, but about one magnetic run in fifty ended in another state."}, "notes": ["A learned potential took the relaxation's first steps, and DFT finished it. No distortion of lower symmetry was looked for, except any that an order of spins or orbitals brings, so the crystal may be unstable against one.", "The hull is built from a list of measured and predicted phases of these elements, in the same method. Most of those were relaxed by a learned potential and then loosely by DFT, which in a few left the potential's cell as it was.", "The energies of the metals with a U, and of O₂, F₂ and Cl₂, each have a shift that is fitted to measured formation enthalpies.", "A label such as Cr1 counts that element's sites, in the structure's order.", "Our list of phases has no other structure of this formula, so none was compared.", "r²SCAN+U can choose the wrong magnetic order, or give one to a crystal that really has none.", "With a U, an order of the d orbitals can distort a crystal far more than it really does."], "caution": "Some of these results are doubtful; see the notes after them.", "structure": {"cell": {"a": 6.14, "b": 9.797, "c": 9.885}, "sites": [["Y", "4a", 0, 0, 0], ["Sc", "4d", 0.25, 0.25, 0.75], ["Cr", "4b", 0, 0, 0.5], ["Cr", "4c", 0.25, 0.25, 0.25], ["O", "16k", 0.0681, 0.1561, 0.1625], ["O", "16k", 0.1722, 0.0942, 0.5969]], "relaxed_in": "r²SCAN+U (U = 1 eV on Cr)", "before_relaxation": {"source": "a calculated one from the Alexandria database", "space_group": "I-4m2", "cell": {"a": 7.068, "c": 6.199}, "sites": [["Y", "2a", 0, 0, 0], ["Sc", "2c", 0, 0.5, 0.25], ["Cr", "2b", 0, 0, 0.5], ["Cr", "2d", 0, 0.5, 0.75], ["O", "8i", 0.1914, 0, 0.6735], ["O", "8i", 0.3181, 0, 0.0667]]}}, "values": {"formation_energy_eV_per_atom": -2.703, "energy_above_hull_meV_per_atom": 64, "band_gap_eV": 0.29, "gap_is_direct": false, "least_direct_gap_eV": 0.58, "density_g_per_cm3": 4.09, "volume_Å3_per_atom": 12.39, "magnetic_order": "ferromagnetic", "kind_of_order_is_decided_in_this_method": true, "net_moment_μB_per_formula_unit": 2.0, "dimensions_of_bonding": 3, "is_polar": false, "nearest_neighbours_Å": {"Cr–O": 1.69, "Sc–O": 2.2, "Y–O": 2.26}, "neighbours": {"Y": "8 O (4 at 2.26 and 4 at 2.41 Å)", "Sc": "8 O (4 at 2.20 and 4 at 2.33 Å) [distorted ScO₈ triangular dodecahedron]", "Cr1": "4 O at 1.70 Å [CrO₄ tetrahedron, angles 103 to 114°]", "Cr2": "4 O at 1.69 Å [CrO₄ tetrahedron, angles 97 to 118°]", "O1": "1 Cr at 1.69 Å, 1 Y at 2.26 Å and 1 Sc at 2.33 Å", "O2": "1 Cr at 1.70 Å, 1 Sc at 2.20 Å and 1 Y at 2.41 Å"}, "shortest_distances_of_other_pairs_Å": {"Y–Cr": 3.07, "Sc–Cr": 3.07, "Y–Sc": 3.8, "Cr–Cr": 3.8}, "lowest_mixture_of_other_formulas": [{"formula": "Y2Cr3O12", "space_group": "Pba2", "share_of_atoms": 0.63, "formation_energy_eV_per_atom": -2.413, "structure_is_by_analogy": true}, {"formula": "Sc3CrO6", "space_group": "R-3", "share_of_atoms": 0.278, "formation_energy_eV_per_atom": -3.561, "structure_is_from": "Alexandria"}, {"formula": "Cr2O3", "space_group": "R-3c", "share_of_atoms": 0.046, "formation_energy_eV_per_atom": -2.375, "structure_is_from": "the Materials Project"}, {"formula": "YCrO3", "space_group": "Pnma", "share_of_atoms": 0.046, "formation_energy_eV_per_atom": -3.226, "structure_is_from": "the Materials Project"}], "energy_above_that_mixture_meV_per_atom": 64}, "notes_on_the_results": {"notes": ["The crystal's structure is within 0.1 Å of space group I-4m2.", "The crystal's relaxation began in space group I-4m2 with 12 atoms in the primitive cell, and didn't keep that symmetry.", "Through its 8 O, Y shares edges with 4 Sc and 2 Cr, and corners with 4 Cr. Through its 8 O, Sc shares edges with 4 Y and 2 Cr, and corners with 4 Cr. Through its 4 O, Cr1 shares edges with 2 Y, and corners with 4 Sc. Through its 4 O, Cr2 shares edges with 2 Sc, and corners with 4 Y.", "The formation energy is relative to hcp Y (ferromagnetic in r²SCAN, unlike the real metal; the moments lower that metal by about 40 meV per Y atom), hcp Sc (ferromagnetic in r²SCAN, unlike the real metal; the moments lower that metal by about 40 meV per Sc atom), Cr's fitted energy and O₂'s fitted energy.", "Occupations of the d shells' natural orbitals, out of 1 for each spin, with U = 1 eV on Cr: Cr1, majority 0.95, 0.47, 0.42, 0.41, 0.38 and minority 0.37 × 2, 0.36, 0.32, 0.26; Cr2, majority 0.94, 0.44, 0.43, 0.40, 0.39 and minority 0.39, 0.37, 0.35, 0.32, 0.25.", "The electrons with a U may settle in several states, and this is the lowest that a search found in this cell. The orbitals with a U have less symmetry than the starting structure, and the atoms were free to follow.", "The band gap is indirect, from a point near k = (0.44, 1, 0) to a point near k = (0, 0.37, 0). Both edges of the gap belong to the majority spin. The least direct gap within one spin lies at a point near k = (0.22, 0.67, 0). Here k is in the reciprocal axes of the conventional cell.", "In our tests on oxides of tetravalent or pentavalent Cr, so narrow a gap in r²SCAN with a U was typically a quarter of HSE06's. So it may be several times too narrow, though the only one that we could set against measurement was too wide."]}, "run_times": {"relaxation_and_ground_state": ["The learned potential PET-OMat, first guess at the structure, which DFT may not use (12 atoms): 11 s on 4 vCPUs (AMD EPYC).", "r²SCAN+U single point, 17 runs (12 atoms): from 9 s (32 k-points, spin-polarised, light settings) to 43 s (256 k-points, spin-polarised) on 4 vCPUs (AMD EPYC), summing to 5.6 min.", "r²SCAN+U single point, 8 runs (24 atoms, spin-polarised, light settings): from 17 s (75 k-points) to 44 s (108 k-points) on 16 vCPUs (AMD EPYC), summing to 4.1 min.", "r²SCAN+U search for the lowest filling of the orbitals, 3 runs (12 atoms, 3×3×3 k-mesh, spin-polarised, light settings): 14 s to 2.6 min each on 4 vCPUs (AMD EPYC), summing to 4.5 min.", "r²SCAN+U relaxation, 5 runs (spin-polarised): from 15 s (12 atoms, 5×5×5 k-mesh, 4 steps) to 2.1 min (24 atoms, 128 k-points, 5 steps) on 16 vCPUs (AMD EPYC), summing to 3.4 min.", "r²SCAN+U single point with band energies, 3 runs (12 atoms, 256 k-points, spin-polarised): from 13 s (bands at 10 k-points) to 23 s (bands at 151 k-points) on 16 vCPUs (AMD EPYC), summing to 56 s.", "Together these used 2.9 vCPU-hours."]}}